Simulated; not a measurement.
{"material": "GaN with Mg on 8.33% of the cation sites and Si on 8.33% of the cation sites, stress-free", "wanted": "its permittivity, stiffness and piezoelectric constants", "series": ["Wurtzites with 4 Mg on cation sites and 4 Si on cation sites, in a cell of 48 formula units, stress-free: the host changes", "GaN with 4 Mg on cation sites and 4 X on cation sites, in a cell of 48 formula units, stress-free: the element X changes", "GaN with n Mg on cation sites and n Si on cation sites, in a cell of 48 formula units, stress-free: the number n changes", "GaN with 4 X on cation sites and 4 Si on cation sites, in a cell of 48 formula units, stress-free: the element X changes"], "method": "Plane-wave PAW DFT in our DFT code, at 0 K, in a neutral periodic cell of 48 formula units, Ga40Mg4Si4N48, with a smooth cutoff centred at 570 eV (510 in HSE06). Structures were searched with the learned potential PET-MAD, and relaxed on the forces of r²SCAN+rVV10. The cations are in one fixed quasi-random arrangement. The cell's a and c are relaxed, and it keeps its hexagonal shape. Values in r²SCAN, PBEsol, LDA and HSE06 are each relaxed again in that functional, on its own lattice. Gaps are between the last filled and the first empty level on four k-points that include Γ, after a search for lower electronic states. Optical permittivities and Born charges are by perturbation theory, on k-points that our DFT code refines. The ions' harmonic response, the stiffness and the Berry phases are by finite differences on a shifted 2×2×2 k-mesh, and in HSE06 on those four points.", "definitions": "Permittivities are relative and at fixed strain, stiffnesses are at fixed field, and piezoelectric constants are the proper ones. All are those of one domain, with no part from moving walls, hopping defects or a change of phase. Axis 3 is c, from a cation to the anion that it bonds along c, and the tensors are averaged about it. d33f = e33/C33 and e31f = e31 − e33·C13/C33 are a clamped film's, kt² = e33²/(e33² + ε₀·ε33·C33), and the sound speed is the longitudinal one at open circuit. The effective polar frequency is that at which one vibration with all the Born charges' strength would give the ions' part of the permittivity. The shifts are means along axis 3, for a field or a strain along it, and linearity is tested only there. Coordinations are Hoppe's effective ones.", "known_errors": ["Mean errors of r²SCAN+rVV10 against measurements at room temperature, with marks that were set beforehand: undoped wurtzites' stiffness, 5% on 15 values (mark 10%); undoped wurtzites' piezoelectric constants, 17% on 6 values (mark 20%); undoped wurtzites' static permittivity, 8% on 5 values (mark 15%); d33 in wurtzite alloys other than AlScN, 57% on 4 values (mark 30%), which misses; their gain in d33, 37% on 6 changes with doping (mark 50%); wurtzites' optical permittivity, 12% on 11 values (mark 10%) and 37% on 5 changes with doping (mark 50%), which misses.", "For GaN alone, the sizes were off by these amounts: static permittivity +0 to +1% (2 values); stiffness −2 to +5% (5 values); optical permittivity +1% (1 value).", "Most alloys' measured values are films' or resonators', and laboratories differ by up to about half, so that error may not all be the method's. Strained films, GaN's piezoelectric constants and hosts other than AlN, GaN and ZnO weren't checked against measurements.", "Against denser k-meshes, in three alloys, the semilocal permittivities, stiffnesses and e33 moved by 0.2% at most, and the shears' e by under 2%.", "In 8 polar cells VASP, along our DFT code's patterns of shifts, differed on average by 12.6% in the ions' part of ε33, 1.2% in e33 and 0.3% in C33.", "In 12 nitride alloys, the standard deviation between two or three quasi-random arrangements was 0 to 8% in e33, 1 to 12% in d33f and 0 to 5% in ε33."], "phases": {"wurtzite": {"static_permittivity_33": {"r²SCAN+rVV10": 10.59, "r²SCAN": 10.7, "PBEsol": 11.27, "LDA": 10.81, "HSE06": 10.39}, "static_permittivity_11": {"r²SCAN+rVV10": 9.58, "r²SCAN": 9.65, "PBEsol": 10.17, "LDA": 9.78, "HSE06": 9.34}, "optical_permittivity_33": {"r²SCAN+rVV10": 5.37, "r²SCAN": 5.36, "PBEsol": 5.86, "LDA": 5.67, "HSE06": 5.08}, "optical_permittivity_11": {"r²SCAN+rVV10": 5.21, "r²SCAN": 5.2, "PBEsol": 5.66, "LDA": 5.49, "HSE06": 4.94}, "e33_C_per_m2": {"r²SCAN+rVV10": 0.81, "r²SCAN": 0.74, "PBEsol": 0.78, "LDA": 0.85, "HSE06": 0.78}, "e31_C_per_m2": {"r²SCAN+rVV10": -0.45, "r²SCAN": -0.41, "PBEsol": -0.44, "LDA": -0.48, "HSE06": -0.43}, "e15_C_per_m2": {"r²SCAN+rVV10": -0.31, "r²SCAN": -0.28, "PBEsol": -0.3, "LDA": -0.33, "HSE06": -0.3}, "d33_pm_per_V": {"r²SCAN+rVV10": 2.9, "r²SCAN": 2.7, "PBEsol": 3.0, "LDA": 3.1, "HSE06": 2.8}, "d31_pm_per_V": {"r²SCAN+rVV10": -1.5, "r²SCAN": -1.4, "PBEsol": -1.6, "LDA": -1.6, "HSE06": -1.4}, "d15_pm_per_V": {"r²SCAN+rVV10": -3.3, "r²SCAN": -3.0, "PBEsol": -3.4, "LDA": -3.6, "HSE06": -3.0}, "d33f_pm_per_V": {"r²SCAN+rVV10": 2.13, "r²SCAN": 1.96, "PBEsol": 2.18, "LDA": 2.22, "HSE06": 2.06}, "e31f_C_per_m2": {"r²SCAN+rVV10": -0.66, "r²SCAN": -0.6, "PBEsol": -0.65, "LDA": -0.7, "HSE06": -0.63}, "thickness_coupling_kt2_percent": {"r²SCAN+rVV10": 1.8, "r²SCAN": 1.5, "PBEsol": 1.7, "LDA": 1.9, "HSE06": 1.7}, "C33_GPa": {"r²SCAN+rVV10": 381, "r²SCAN": 376, "PBEsol": 359, "LDA": 384, "HSE06": 378}, "C11_GPa": {"r²SCAN+rVV10": 353, "r²SCAN": 350, "PBEsol": 332, "LDA": 353, "HSE06": 356}, "C12_GPa": {"r²SCAN+rVV10": 133, "r²SCAN": 128, "PBEsol": 125, "LDA": 135, "HSE06": 130}, "C13_GPa": {"r²SCAN+rVV10": 98, "r²SCAN": 94, "PBEsol": 93, "LDA": 101, "HSE06": 97}, "C44_GPa": {"r²SCAN+rVV10": 95, "r²SCAN": 95, "PBEsol": 88, "LDA": 93, "HSE06": 98}, "sound_speed_along_c_km_per_s": {"r²SCAN+rVV10": 8.28, "r²SCAN": 8.24, "PBEsol": 8.06, "LDA": 8.23, "HSE06": 8.27}, "gap_eV": {"r²SCAN+rVV10": 2.25, "r²SCAN": 2.25, "PBEsol": 1.76, "LDA": 1.99, "HSE06": 3.12}, "lattice_constants_A": {"r²SCAN+rVV10": [3.17, 5.159], "r²SCAN": [3.176, 5.17], "PBEsol": [3.176, 5.172], "LDA": [3.146, 5.127], "HSE06": [3.177, 5.162]}, "what_explains_them_in_r²SCAN+rVV10": {"c_over_a": 1.628, "mean_u": 0.3772, "least_and_most_buckling_of_a_column_A": [0.56, 0.73], "volume_per_cation_site_A3": 22.44, "density_g_per_cm3": 5.658, "by_element": {"Ga": {"coordination": 3.9, "bond_A": 1.94, "bader_charge_e": 1.66, "born_charge_11_33_e": [2.63, 2.77], "shift_against_N_pm_per_MV_per_cm": 0.25, "shift_against_N_pm_per_percent_of_strain": 0.82}, "Mg": {"coordination": 4.0, "bond_A": 2.028, "bader_charge_e": 1.7, "born_charge_11_33_e": [1.85, 1.98], "shift_against_N_pm_per_MV_per_cm": 0.23, "shift_against_N_pm_per_percent_of_strain": 1.07}, "Si": {"coordination": 3.9, "bond_A": 1.784, "bader_charge_e": 3.13, "born_charge_11_33_e": [3.18, 3.19], "shift_against_N_pm_per_MV_per_cm": 0.13, "shift_against_N_pm_per_percent_of_strain": 0.62}, "N": {"coordination": 3.8, "bond_A": 1.924, "bader_charge_e": -1.79, "born_charge_11_33_e": [-2.61, -2.74]}}, "largest_shear_stress_that_the_held_shape_leaves_GPa": 0.3, "effective_polar_frequency_11_33_per_cm": [556, 532], "ions'_part_of_the_permittivity_33": {"linear": 5.22, "between fields of ±1 MV/cm": 5.22}, "with_the_ions_clamped": {"e33_C_per_m2": -0.79, "C33_GPa": 462}, "ions'_part_of_e33_C_per_m2": {"linear": 1.6, "between strains of ±0.5%": 1.6}}}}, "changes": {"from": "GaN, stress-free", "the wurtzite phase's static permittivity along c": {"r²SCAN+rVV10": 0.05, "r²SCAN": 0.07, "PBEsol": 0.08, "LDA": 0.11, "HSE06": 0.11, "methods_agree_on_the_sign": "too close to tell"}, "the wurtzite phase's e33, in C/m²": {"r²SCAN+rVV10": 0.02, "r²SCAN": 0.01, "PBEsol": 0.03, "LDA": 0.04, "HSE06": 0.01, "methods_agree_on_the_sign": "too close to tell"}, "the wurtzite phase's d33 with its plane clamped, in pm/V": {"r²SCAN+rVV10": 0.17, "r²SCAN": 0.14, "PBEsol": 0.22, "LDA": 0.24, "HSE06": 0.14, "methods_agree_on_the_sign": "yes"}, "the wurtzite phase's thickness coupling kt², in %": {"r²SCAN+rVV10": 0.2, "r²SCAN": 0.1, "PBEsol": 0.2, "LDA": 0.2, "HSE06": 0.1, "methods_agree_on_the_sign": "too close to tell"}, "the wurtzite phase's C33, in GPa": {"r²SCAN+rVV10": -23, "r²SCAN": -23, "PBEsol": -23, "LDA": -25, "HSE06": -23, "methods_agree_on_the_sign": "yes"}}, "r²SCAN+rVV10_structure_of_the_wurtzite_phase": {"cell_A": [[9.509, 0.0, 0.0], [0.0, 10.98, 0.0], [0.0, 0.0, 10.318]], "fractional_positions": {"Ga": "0.9987 0.9986 0.9991; 0.1678 0.2495 0.9974; 0.0005 0.1680 0.2502; 0.1656 0.4154 0.2516; 0.0022 0.9993 0.5016; 0.1700 0.2493 0.5022; 0.9992 0.1677 0.7505; 0.1694 0.4175 0.7445; 0.0004 0.4987 0.9973; 0.1709 0.7490 0.9989; 0.9984 0.6643 0.2522; 0.1681 0.9166 0.2525; 0.0009 0.5011 0.5016; 0.1623 0.7512 0.5023; 0.0007 0.6679 0.7506; 0.1667 0.9166 0.7515; 0.3350 0.9979 0.9976; 0.5011 0.2526 0.9982; 0.3339 0.1667 0.2506; 0.4981 0.4176 0.2518; 0.4957 0.2490 0.5040; 0.3354 0.1633 0.7506; 0.3335 0.5021 0.9993; 0.4979 0.7469 0.9962; 0.5033 0.9192 0.2527; 0.5034 0.7506 0.4989; 0.4989 0.9146 0.7512; 0.8314 0.2527 0.9980; 0.6642 0.1681 0.2519; 0.6644 0.9996 0.5029; 0.8330 0.2481 0.4999; 0.6651 0.1681 0.7507; 0.8324 0.4179 0.7481; 0.6667 0.5003 0.9966; 0.8321 0.7506 0.9979; 0.8294 0.9194 0.2538; 0.6661 0.5010 0.4993; 0.8343 0.7521 0.5011; 0.6675 0.6672 0.7471; 0.8347 0.9168 0.7511", "Mg": "0.3332 0.9996 0.5013; 0.4982 0.4183 0.7465; 0.3334 0.6667 0.7452; 0.6669 0.0009 0.9965", "Si": "0.3351 0.6606 0.2530; 0.3309 0.4988 0.4985; 0.8345 0.4181 0.2520; 0.6682 0.6635 0.2534", "N": "0.9984 0.9990 0.1892; 0.1664 0.2522 0.1872; 0.0011 0.1690 0.4375; 0.1764 0.4240 0.4395; 0.0000 0.0026 0.6893; 0.1664 0.2497 0.6897; 0.9986 0.1679 0.9409; 0.1681 0.4175 0.9372; 0.9875 0.4932 0.1937; 0.1819 0.7389 0.1965; 0.9978 0.6646 0.4371; 0.1602 0.9113 0.4352; 0.9999 0.4997 0.6877; 0.1590 0.7533 0.6859; 0.0011 0.6654 0.9442; 0.1655 0.9154 0.9431; 0.3347 0.9977 0.1885; 0.4999 0.2545 0.1895; 0.3325 0.1741 0.4344; 0.4875 0.4257 0.4408; 0.3323 0.9979 0.6972; 0.4991 0.2442 0.6871; 0.3342 0.1669 0.9411; 0.4991 0.4206 0.9483; 0.3310 0.5103 0.1945; 0.5016 0.7284 0.2006; 0.3332 0.6524 0.4275; 0.5059 0.9110 0.4355; 0.3256 0.4985 0.6627; 0.5083 0.7510 0.6814; 0.3329 0.6647 0.9431; 0.4948 0.9094 0.9399; 0.6674 0.0026 0.1938; 0.8313 0.2672 0.1934; 0.6651 0.1696 0.4393; 0.8340 0.4168 0.4234; 0.6680 0.0003 0.6910; 0.8339 0.2522 0.6863; 0.6674 0.1759 0.9374; 0.8339 0.4194 0.9379; 0.6809 0.5058 0.2005; 0.8181 0.7428 0.1940; 0.6695 0.6647 0.4230; 0.8335 0.9176 0.4409; 0.6748 0.5039 0.6814; 0.8344 0.7498 0.6875; 0.6671 0.6656 0.9389; 0.8405 0.9117 0.9372"}}, "run_times": ["one phase's search with PET-MAD, and its r²SCAN+rVV10 relaxations in our DFT code, 2 runs (96 atoms): 76 to 156 s each on 8 vCPUs (AMD EPYC).", "r²SCAN+rVV10 relaxations and responses to fields and strains, for 1 phase, in our DFT code (96 atoms): 114 s on one H200.", "the phases relaxed again in r²SCAN, in our DFT code, with steps from PET-MAD (96 atoms): 44 s on 8 vCPUs (AMD EPYC).", "r²SCAN relaxations and responses to fields and strains, for 1 phase, in our DFT code (96 atoms): 70 s on one H200.", "the phases relaxed again in PBEsol, in our DFT code, with steps from PET-MAD (96 atoms): 47 s on 8 vCPUs (AMD EPYC).", "PBEsol relaxations and responses to fields and strains, for 1 phase, in our DFT code (96 atoms): 66 s on one H200.", "the phases relaxed again in LDA, in our DFT code, with steps from PET-MAD (96 atoms): 52 s on 8 vCPUs (AMD EPYC).", "LDA relaxations and responses to fields and strains, for 1 phase, in our DFT code (96 atoms): 61 s on one H200.", "HSE06 relaxations and responses to fields and strains, for 1 phase, in our DFT code (96 atoms): 200 s on one H200."]}